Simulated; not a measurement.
{"formula": "KCuCrCl6", "space_group": "C2", "property": "effective masses", "method": {"name": "r²SCAN+U+rVV10 without spin–orbit coupling or phonons, as the bare bands' conductivity masses, averaged over each edge's carriers at 300 K", "program": "The DFT code and BoltzTraP2 26.3.1"}, "notes": ["A carrier's mass is the harmonic mean over directions.", "The distance to the next band is the least at one k-point, among the states within 0.1 eV of the edge.", "The moments are held in their order, which a real crystal may have lost at 300 K. Another order, even of nearly the same energy, can halve or double a heavy mass.", "Values are capped at 50 mₑ. A heavier mass is only rough, and the interpolation's noise can make it far too light.", "These masses can depend strongly on the U, and with the same U two codes differed by a quarter in one of our tests. Real carriers in such a crystal may hop as small polarons, which are left out.", "The remaining notes are on the crystal's structure and ground state.", "r²SCAN binds monovalent Cu in halides too weakly against divalent Cu and the metal, by 0.3 to 0.5 eV for each Cu atom in our tests against measurement. So it makes the real CuCl, CuBr and CuI unstable, and halides with less Cu too stable.", "r²SCAN+U+rVV10 can choose the wrong magnetic order, or give one to a crystal that really has none."], "caution": "Some of these results are doubtful; see the notes after them.", "values": {"electron_mass_mₑ": 23, "electron_masses_by_direction_mₑ": {"along b": 9.3, "at 17° from [101]": 44, "at 21° from [10−1]": "over 50"}, "electron_density_of_states_mass_mₑ": 17, "effective_density_of_conduction_states_at_300_K_per_cm3": 1.8e+21, "distance_to_the_next_conduction_band_of_its_spin_eV": 1.34, "hole_mass_mₑ": "over 50", "hole_masses_by_direction_mₑ": {"along a": 18, "along b": "over 50", "normal to the ab plane": "over 50"}, "hole_density_of_states_mass_mₑ": 18, "effective_density_of_valence_states_at_300_K_per_cm3": 2e+21, "distance_to_the_next_valence_band_of_its_spin_eV": 0.36}, "structure": {"cell": {"a": 6.402, "b": 10.39, "c": 6.821, "beta": 93.04}, "sites": [["K", "2a", 0, 0, 0], ["Cu", "2b", 0, 0.3162, 0.5], ["Cr", "2b", 0, 0.6531, 0.5], ["Cl", "4c", 0.1258, 0.4798, 0.7019], ["Cl", "4c", 0.1621, 0.7965, 0.7182], ["Cl", "4c", 0.1906, 0.1619, 0.6769]], "relaxed_in": "r²SCAN+U+rVV10 (U = 1 eV on Cr)", "starting_structure": "a calculated one from the Alexandria database"}, "ground_state": {"method": "r²SCAN+U+rVV10", "program": "dft", "energy_above_hull_meV_per_atom": 36, "magnetic_order": "antiferromagnetic"}, "notes_on_the_results": {"notes": ["Electrons: 9.31 mₑ along b, 44.1 at 17° from [101] and 350 at 21° from [10−1], with a harmonic mean of 22.6. Their density-of-states mass, with all bands and valleys, is 17.4 mₑ. At the edge's own wavevector, the next band of its spin lies 1.38 eV higher. Among the states within 0.1 eV of the edge, that vertical distance falls to about 1.34 eV.", "Holes: 18.1 mₑ along a, 360 along b and 960 normal to the ab plane, with a harmonic mean of 51. Their density-of-states mass, with all bands and valleys, is 18.3 mₑ. At the edge's own wavevector, the next band of its spin lies 0.41 eV lower. Among the states within 0.1 eV of the edge, that vertical distance falls to about 0.36 eV.", "The gap of these bands, 0.90 eV, is well under HSE06's, 2.83, but HSE06 can overstate the gaps of such compounds, so either may be the nearer.", "The magnetic cell is twice as large as the crystal's primitive cell. That folds the bands, so the next band can be the same one, brought from another wavevector.", "The remaining notes are on the crystal's structure and ground state.", "The crystal's relaxation began in space group P312 with 9 atoms in the primitive cell, and didn't keep that symmetry.", "The crystal has moments on Cu, which has no U, and in our tests on such compounds the gap in r²SCAN+U+rVV10 was typically a third of HSE06's."], "on_the_method": {"known_error": "We have no test on magnets or on bands as narrow as its electrons' and holes', whose masses depend strongly on the functional and the U, and whose real carriers often hop as small polarons."}}, "run_times": {"this_property": ["r²SCAN+U+rVV10 single point with band energies, 5 runs (18 atoms, 96 k-points, spin-polarised): from 34 s (bands at 1 k-point) to 2.7 min (bands at 320 k-points) on 16 vCPUs (Intel Xeon), summing to 8.6 min.", "BoltzTraP2, band interpolation and Boltzmann transport (18 atoms, 8 bands, 168 irreducible k-points): 3 s on 4 vCPUs (Intel Xeon).", "Together these used 2.3 vCPU-hours."]}}